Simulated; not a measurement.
{"material": "amorphous SiO₂/largely crystalline HfO₂ with an oxide layer of 50% Dy and 50% La", "family": "dipole layers between amorphous silica and largely crystalline hafnia", "design": {"dopant": "La", "codopant": "Dy", "share": 50}, "added_cations_1e14_per_cm2": {"Dy": 3.63, "La": 3.63}, "method": "Learned potentials made this structure. NEP89 quenched the two films, and PET-MAD relaxed them, and then, with every mass set to 25 u, melted the middle of the stack at 5000 K, held it at 3200 K for 4.5 ps, cooled it to 1400 K in 9 ps and then to 100 K, and relaxed it. r²SCAN in our DFT code at 500 eV (PAW, Γ point, dipole correction) then relaxed it for up to 12 steps, towards 0.12 eV/Å. Atoms tagged 0 stayed where the potentials put them, and those tagged 2 moved as one body. The undoped stacks' and crystalline oxides' values were calculated beforehand in our DFT code, with the same PAW files. A threshold shift is the vacuum step of a blank, which is the same stack with a layer of HfO₂, less this stack's. The learned potential is poor for open 4f shells, so it melted Y in place of Dy, and only the DFT relaxation tells the two apart. There Dy is trivalent, with its 4f electrons held in the core, so their levels are left out of the gap.", "check_against_measurements": "This method missed its check: for six elements, differences between mean shifts were 0.32 V off, where 0.25 was allowed and predicting no change gives 0.44. That supports a large change's direction, and not its size. The other quantities are unchecked. Measured with Dy alone, in other stacks: about −0.25 V from a 1 nm cap, of which an unknown share reached the interface (Van Elshocht et al., Journal of Vacuum Science and Technology B 27, 209, 2009).", "limits": "There is no silicon channel, gate metal or fixed charge, and the layer was put at the interface by hand. The potentials have no explicit long-range electrostatics. PET-MAD's energies favour large dipoles more than r²SCAN's do, so it probably exaggerates differences between layers. The slab's free faces can set its gap. The melt's height is fixed by an assumed volume for each oxide, which the added thickness mostly repeats.", "note": "This is one small glass. Its step scatters from glass to glass by 0.6 to 1.2 V, depending on the layer, so only the mean of many is a prediction. A state's shares are as our DFT code divides it among the atoms, and another division would give other shares.", "caution": "Some of these results are doubtful; see the notes after them.", "zero_of_the_shifts": "The blank only adds HfO₂ to HfO₂, which should shift nothing, yet its vacuum step lies 0.26 ± 0.05 V from that of the stack with no layer, for an unknown cause. So the zero of these shifts is unsure by about that much, and those from the blank were mostly more negative than the measured ones.", "threshold_shift_of_all_cells_V": {"mean": -0.479, "standard_error": 0.073, "cells": 128, "mean_from_the_stack_with_no_layer": -0.215}, "r2SCAN": {"vacuum_step_hafnia_less_silica_eV": -0.481, "slab_gap_eV": 3.806, "highest_filled_state_shares": {"Si": 0.02, "O": 0.95, "Hf": 0.01, "La": 0.01, "Dy": 0.01}, "lowest_empty_state_shares": {"Si": 0.05, "O": 0.48, "Hf": 0.13, "La": 0.24, "Dy": 0.1}, "threshold_shift_V": -1.54, "largest_force_left_eV_per_angstrom": 0.092, "dopants": {"Dy": {"effective_coordination_number": 5.13, "oxygen_bond_angstrom": 2.238, "share_of_its_oxygens_on_Si": 0.57, "share_of_its_oxygens_on_Hf": 0.43}, "La": {"effective_coordination_number": 4.81, "oxygen_bond_angstrom": 2.382, "share_of_its_oxygens_on_Si": 0.44, "share_of_its_oxygens_on_Hf": 0.61}}, "Si_O_Si_bridges": 40, "oxygens_on_one_Si": 16, "O_O_bonds": 0}, "structure_from_the_learned_potentials": {"cell_angstrom": [10.5, 10.5, 29.0], "elements": "Si O O Si O O Si O O O O O O O O O O O Si Si O Si O O O O Si Si O O Si O O Si Si O Si O Si Si O O O O Si Si O O O O O O O Si Si O O O Si Si Si O O Si O O O Si O O O Si O Hf Hf O Hf O O O Hf O O Hf O O O O O O Hf Hf Hf O O O O Hf O Hf Hf O O Hf Hf O O Hf O Hf Hf O Hf O Hf O Hf O O O O O Hf O O Hf O O O Hf O O O O O O O O O O O Hf O Hf O O La La Dy O O O O O O O O Dy O La O Dy La Dy", "tags": "11011001011100100110111101100100010001010000011110010010001101101000101011122212211221222112121122221112122112222112111122112212112121122122111211111111111111111111", "positions_angstrom": [[3.546, 1.031, 12.538], [3.48, 6.576, 9.689], [6.627, 9.704, 5.216], [8.126, 3.141, 15.143], [3.445, 5.954, 12.234], [6.718, 4.893, 7.41], [4.509, 2.993, 8.123], [5.808, 3.032, 9.111], [7.6, 8.615, 7.508], [2.048, 3.723, 10.672], [8.917, 9.053, 9.669], [6.486, 9.726, 9.913], [5.556, 5.339, 5.073], [1.045, 4.351, 5.733], [9.333, 2.97, 14.05], [8.348, 3.036, 8.073], [1.243, 9.675, 5.347], [7.69, 4.666, 9.884], [10.148, 6.006, 10.795], [0.204, 8.68, 6.123], [2.337, 8.147, 11.758], [5.108, 9.604, 10.77], [3.986, 2.608, 12.719], [0.246, 7.264, 9.925], [4.457, 6.346, 7.192], [4.872, 0.274, 11.861], [3.543, 7.258, 11.209], [7.862, 9.688, 6.293], [9.864, 2.401, 6.036], [0.154, 2.055, 10.389], [4.021, 10.445, 8.232], [7.293, 3.114, 5.625], [2.915, 6.08, 5.099], [0.792, 3.408, 9.691], [3.371, 5.82, 8.255], [4.822, 3.277, 6.543], [7.117, 3.914, 8.653], [8.649, 6.388, 11.345], [1.555, 5.878, 5.989], [7.212, 5.998, 10.675], [3.652, 4.265, 8.672], [3.831, 10.454, 5.112], [1.917, 5.953, 7.57], [3.85, 1.557, 8.322], [6.113, 4.17, 6.071], [0.73, 0.662, 11.089], [3.938, 9.782, 9.662], [8.021, 9.258, 15.051], [3.193, 0.46, 13.99], [1.891, 1.73, 5.965], [5.171, 9.845, 7.251], [2.257, 1.024, 11.544], [8.015, 0.734, 6.781], [0.844, 2.901, 6.47], [6.796, 8.922, 16.059], [9.223, 9.119, 5.615], [2.683, 10.059, 7.397], [0.941, 3.118, 8.083], [10.471, 8.759, 9.324], [7.456, 8.641, 9.142], [2.395, 0.167, 5.91], [0.421, 5.622, 12.171], [4.927, 8.118, 11.36], [8.362, 2.306, 6.602], [0.788, 9.941, 10.045], [4.749, 7.971, 5.193], [0.517, 7.113, 5.732], [4.431, 6.442, 5.578], [6.935, 7.181, 9.578], [0.293, 8.938, 7.73], [8.62, 3.07, 16.707], [5.069, 9.499, 5.652], [10.31, 4.025, 20.277], [6.378, 2.091, 19.842], [1.222, 2.174, 19.824], [3.71, 9.184, 22.108], [4.828, 7.436, 22.397], [6.192, 0.433, 23.869], [7.529, 8.968, 17.601], [3.709, 5.689, 22.108], [4.825, 0.435, 22.394], [5.926, 5.493, 11.446], [3.291, 0.581, 16.634], [7.491, 9.178, 23.498], [3.71, 2.187, 22.106], [7.602, 7.444, 19.785], [8.96, 5.682, 22.109], [6.237, 2.179, 21.911], [8.635, 0.429, 23.919], [7.54, 0.503, 19.444], [1.328, 6.015, 16.343], [2.242, 9.183, 23.502], [1.229, 5.699, 19.838], [3.386, 3.936, 23.921], [5.095, 3.939, 20.166], [5.23, 2.064, 18.202], [8.635, 3.927, 23.918], [4.825, 3.937, 22.394], [8.64, 7.43, 23.925], [7.488, 2.178, 23.495], [3.788, 7.491, 18.748], [7.729, 5.533, 17.852], [1.374, 4.885, 14.691], [2.24, 2.185, 23.497], [3.89, 3.89, 18.471], [0.944, 3.935, 23.87], [8.962, 9.178, 22.108], [1.051, 9.234, 19.772], [2.345, 0.387, 19.96], [10.079, 7.43, 22.4], [10.075, 3.93, 22.395], [0.991, 9.174, 21.917], [7.49, 5.679, 23.498], [2.701, 2.293, 18.373], [6.54, 9.201, 19.704], [3.392, 7.437, 23.927], [3.762, 0.398, 18.547], [5.119, 7.379, 20.313], [4.675, 4.124, 16.531], [5.104, 0.447, 20.299], [6.238, 9.176, 21.913], [6.198, 7.43, 23.871], [6.55, 5.731, 19.794], [5.185, 5.888, 18.308], [6.194, 3.933, 23.869], [2.24, 5.685, 23.5], [2.373, 4.068, 19.983], [0.987, 2.179, 21.913], [7.61, 3.765, 19.69], [6.217, 5.478, 16.445], [6.238, 5.68, 21.912], [10.355, 7.411, 20.129], [0.988, 5.679, 21.915], [10.405, 9.306, 18.098], [10.362, 2.294, 18.363], [3.386, 0.436, 23.919], [8.959, 2.178, 22.105], [0.049, 5.444, 18.092], [0.948, 7.43, 23.876], [0.944, 0.435, 23.87], [4.998, 9.153, 18.459], [9.212, 3.951, 18.457], [2.517, 9.039, 18.167], [10.076, 0.429, 22.395], [2.414, 7.404, 15.394], [2.391, 7.403, 20.131], [4.893, 1.631, 15.435], [9.038, 0.528, 17.472], [1.785, 6.828, 13.363], [10.355, 7.219, 16.161], [10.283, 4.681, 9.851], [7.298, 1.746, 14.928], [5.705, 10.082, 15.919], [10.338, 0.471, 12.4], [10.397, 0.421, 20.313], [6.205, 7.377, 15.929], [2.624, 5.809, 18.015], [4.187, 4.189, 11.229], [7.192, 4.455, 15.037], [0.817, 3.402, 13.044], [10.352, 0.435, 15.538], [9.194, 7.446, 18.05], [1.77, 9.69, 15.847], [8.9, 0.42, 14.011]]}, "structure_after_r2SCAN": {"cell_angstrom": [10.5, 10.5, 29.0], "elements": "Si O O Si O O Si O O O O O O O O O O O Si Si O Si O O O O Si Si O O Si O O Si Si O Si O Si Si O O O O Si Si O O O O O O O Si Si O O O Si Si Si O O Si O O O Si O O O Si O Hf Hf O Hf O O O Hf O O Hf O O O O O O Hf Hf Hf O O O O Hf O Hf Hf O O Hf Hf O O Hf O Hf Hf O Hf O Hf O Hf O O O O O Hf O O Hf O O O Hf O O O O O O O O O O O Hf O Hf O O La La Dy O O O O O O O O Dy O La O Dy La Dy", "tags": "11011001011100100110111101100100010001010000011110010010001101101000101011122212211221222112121122221112122112222112111122112212112121122122111211111111111111111111", "positions_angstrom": [[3.708, 1.127, 12.454], [3.531, 6.571, 9.693], [6.627, 9.704, 5.216], [8.644, 3.42, 15.101], [3.407, 6.023, 12.227], [6.718, 4.893, 7.41], [4.509, 2.993, 8.123], [5.807, 3.04, 9.106], [7.6, 8.615, 7.508], [2.11, 3.77, 10.631], [8.976, 9.069, 9.659], [6.545, 9.727, 9.888], [5.556, 5.339, 5.073], [1.045, 4.351, 5.733], [9.88, 3.14, 14.071], [8.348, 3.036, 8.073], [1.243, 9.675, 5.347], [7.688, 4.663, 9.887], [10.236, 6.025, 10.813], [0.204, 8.68, 6.123], [2.371, 8.253, 11.702], [5.171, 9.62, 10.744], [4.085, 2.73, 12.593], [0.31, 7.281, 9.918], [4.457, 6.346, 7.192], [5.005, 0.355, 11.77], [3.557, 7.311, 11.212], [7.862, 9.688, 6.293], [9.864, 2.401, 6.036], [0.253, 2.037, 10.391], [4.021, 10.445, 8.232], [7.293, 3.114, 5.625], [2.915, 6.08, 5.099], [0.828, 3.41, 9.703], [3.371, 5.82, 8.255], [4.822, 3.277, 6.543], [7.117, 3.914, 8.653], [8.734, 6.389, 11.341], [1.555, 5.878, 5.989], [7.293, 6.014, 10.697], [3.652, 4.265, 8.672], [3.831, 10.454, 5.112], [1.917, 5.953, 7.57], [3.85, 1.557, 8.322], [6.113, 4.17, 6.071], [0.881, 0.657, 11.056], [3.981, 9.77, 9.651], [8.43, 9.355, 14.806], [3.442, 0.602, 13.928], [1.891, 1.73, 5.965], [5.171, 9.845, 7.251], [2.415, 1.048, 11.472], [8.015, 0.734, 6.781], [0.844, 2.901, 6.47], [7.329, 9.237, 15.977], [9.223, 9.119, 5.615], [2.683, 10.059, 7.397], [0.941, 3.118, 8.083], [10.532, 8.777, 9.329], [7.517, 8.641, 9.143], [2.395, 0.167, 5.91], [0.542, 5.728, 12.182], [4.955, 8.15, 11.361], [8.362, 2.306, 6.602], [0.899, 9.968, 9.966], [4.749, 7.971, 5.193], [0.517, 7.113, 5.732], [4.431, 6.442, 5.578], [7.015, 7.179, 9.585], [0.293, 8.938, 7.73], [9.1, 3.284, 16.681], [5.069, 9.499, 5.652], [10.954, 4.39, 20.129], [7.012, 2.425, 19.704], [1.911, 2.535, 19.686], [4.376, 9.528, 21.969], [5.494, 7.779, 22.258], [6.858, 0.776, 23.73], [8.19, 9.322, 17.448], [4.375, 6.033, 21.969], [5.491, 0.778, 22.255], [6.017, 5.568, 11.517], [3.801, 0.902, 16.528], [8.157, 9.522, 23.358], [4.376, 2.53, 21.967], [8.282, 7.774, 19.629], [9.626, 6.025, 21.97], [6.903, 2.522, 21.772], [9.301, 0.772, 23.78], [8.181, 0.821, 19.386], [2.013, 6.304, 16.236], [2.908, 9.526, 23.362], [1.878, 6.044, 19.707], [4.052, 4.28, 23.782], [5.762, 4.25, 20.052], [5.876, 2.395, 18.053], [9.301, 4.271, 23.779], [5.491, 4.281, 22.255], [9.306, 7.774, 23.786], [8.153, 2.521, 23.356], [4.476, 7.8, 18.63], [8.389, 5.873, 17.708], [1.844, 5.14, 14.656], [2.906, 2.528, 23.357], [4.559, 4.222, 18.362], [1.61, 4.279, 23.731], [9.628, 9.522, 21.969], [1.75, 9.538, 19.639], [3.006, 0.717, 19.817], [10.745, 7.774, 22.261], [10.741, 4.273, 22.256], [1.657, 9.517, 21.778], [8.156, 6.023, 23.358], [3.381, 2.63, 18.268], [7.197, 9.518, 19.591], [4.058, 7.781, 23.788], [4.416, 0.709, 18.399], [5.807, 7.715, 20.18], [5.28, 4.458, 16.386], [5.74, 0.801, 20.165], [6.904, 9.52, 21.774], [6.864, 7.774, 23.732], [7.245, 6.055, 19.675], [5.85, 6.154, 18.228], [6.86, 4.277, 23.73], [2.906, 6.029, 23.361], [3.037, 4.416, 19.861], [1.653, 2.522, 21.774], [8.276, 4.092, 19.562], [6.812, 5.814, 16.333], [6.904, 6.024, 21.773], [11.022, 7.745, 19.988], [1.654, 6.022, 21.776], [11.13, 9.564, 17.952], [11.114, 2.741, 18.176], [4.052, 0.78, 23.78], [9.625, 2.521, 21.966], [0.687, 5.824, 17.944], [1.614, 7.773, 23.737], [1.61, 0.778, 23.731], [5.671, 9.474, 18.346], [9.853, 4.315, 18.31], [3.206, 9.332, 18.057], [10.742, 0.773, 22.256], [2.999, 7.643, 15.173], [3.077, 7.725, 20.017], [5.358, 1.921, 15.282], [9.79, 0.888, 17.595], [1.715, 7.127, 13.393], [11.024, 7.522, 15.905], [10.325, 4.685, 9.882], [7.698, 2.134, 14.77], [6.293, 10.457, 15.865], [10.548, 0.315, 12.359], [11.044, 0.765, 20.1], [6.632, 7.726, 15.961], [3.295, 6.135, 17.902], [4.27, 4.353, 11.153], [7.887, 4.841, 14.972], [1.314, 3.608, 13.066], [10.782, 0.609, 15.503], [9.84, 7.779, 17.867], [2.268, 9.911, 15.783], [9.277, 0.63, 14.025]]}, "notes_on_the_results": {"known_limit": "Where our DFT code holds a lanthanide's 4f shell in the core, it uses pslibrary's PAW files with an added f projector. That projector was set by agreement with VASP, so a repeat in VASP isn't wholly independent. "}, "run_times": ["melt and quench of 2 cells with the learned potential PET-MAD, 64 runs (164 atoms): 2,774 to 5,912 s each on 4 vCPUs (AMD EPYC, Intel Xeon).", "r²SCAN relaxation in our DFT code, 128 runs (164 atoms): 111 to 2,070 s each on 16 vCPUs (AMD EPYC, Intel Xeon).", "HSE06 single point in our DFT code, 4 runs (164 atoms): 469 to 1,177 s each on 16 vCPUs (AMD EPYC, Intel Xeon)."]}